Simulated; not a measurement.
{"formula": "RbYHgO3", "space_group": "P2_1/m", "property": "band gap", "method": {"name": "HSE06, without phonons or spin–orbit coupling, but for the values that name the coupling", "program": "dft", "known_error": "In our tests on 150 semiconductors to which it gave 1 to 4 eV, HSE06 missed the measured gap by 0.3 eV on average, and was up to about 1 eV too narrow in ionic ones."}, "notes": ["HSE06's band edges were sought on its k-mesh, at points where the ground state's bands lie at or near their edges, and where its own levels pointed to a narrower gap. So a place that symmetry doesn't fix is usually taken from those bands, and is only rough.", "The change that spin–orbit coupling makes to the gap is from HSE06 made self-consistent with it.", "Coordinates of k are in the reciprocal axes of the conventional cell."], "structure": {"cell": {"a": 7.137, "b": 3.55, "c": 9.386, "beta": 101.66}, "sites": [["Rb", "2e", 0.0297, 0.25, 0.3356], ["Y", "2e", 0.4689, 0.25, 0.6509], ["Hg", "2e", 0.3004, 0.25, 0.0044], ["O", "2e", 0.247, 0.25, 0.7922], ["O", "2e", 0.3569, 0.25, 0.2196], ["O", "2e", 0.6619, 0.25, 0.4833]], "relaxed_in": "r²SCAN", "starting_structure": "a calculated one from the Alexandria database"}, "values": {"band_gap_eV": 3.71, "gap_type": "indirect", "valence_top_at": "near k = (0.35, 0.28, −0.4)", "conduction_bottom_at": "Γ", "least_direct_gap_eV": 3.76, "least_direct_gap_at": "zone-boundary point k = (0, 0, 0.5)", "band_gap_with_spin_orbit_eV": 3.67, "least_direct_gap_with_spin_orbit_eV": 3.71}, "ground_state": {"method": "r²SCAN", "program": "dft", "energy_above_hull_meV_per_atom": 23, "band_gap_eV": 2.78, "band_gap_with_spin_orbit_eV": 2.75, "magnetic_order": "none"}, "run_times": {"this_property": ["HSE06 single point with band energies, 2 runs (12 atoms): 12 s (18 k-points, bands at 2 k-points) and 34 s (48 k-points, bands at 6 k-points) on 16 vCPUs (Intel Xeon).", "HSE06+SOC single point with band energies (12 atoms, 18 k-points, bands at 2 k-points): 48 s on 16 vCPUs (AMD EPYC).", "Together these used 25 vCPU-minutes."]}}